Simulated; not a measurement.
{"formula": "RbNa2Au3P2", "space_group": "R-3m", "property": "Mössbauer parameters", "of": {"nucleus": "197Au"}, "method": {"name": "r²SCAN", "program": "dft", "known_error": "Those of linear gold(I) were 11 to 38% too small, and those of square-planar gold(III) up to 1.9 mm/s off, most of all where the measured one is near zero."}, "notes": ["Spin–orbit coupling is left out, which can move the gradients at and beside Au. In our tests it moved some heavy elements' by next to nothing, and Bi's in Bi₂Se₃ by over half.", "The line was fitted to shifts from −1.47 to +2.45 mm/s, so one outside that range may be further off.", "The remaining notes are on the crystal's structure and ground state.", "With spin–orbit coupling a gap in r²SCAN is usually too narrow, so it needn't be nearer the real one than the gap without."], "values": {"sites": {"Au": {"isomer_shift_mm_per_s": null, "quadrupole_splitting_mm_per_s": -5.03, "Vzz_1e21_V_per_m2": -47.4, "asymmetry": 0.03, "Vzz_axis": "towards a neighbouring P"}}}, "structure": {"cell": {"a": 5.898, "c": 19.034}, "sites": [["Rb", "3a", 0, 0, 0], ["Na", "6c", 0, 0, 0.4125], ["Au", "9d", 0.5, 0, 0.5], ["P", "6c", 0, 0, 0.2567]], "relaxed_in": "r²SCAN", "starting_structure": "a guess, made by putting other elements into another crystal's structure, and relaxing or resizing it with learned potentials"}, "ground_state": {"method": "r²SCAN", "program": "dft", "energy_above_hull_meV_per_atom": 13, "magnetic_order": "none"}, "notes_on_the_results": {"notes": ["The parameters are for atoms at rest. Velocities are for the γ ray of 77.3 keV. The splitting has the sign of eQVzz, for the ground level's tabulated quadrupole moment Q of +547 mb (Stone, IAEA, INDC(NDS)-0833, 2021).", "At Au the isomer shift comes out as +2.58 mm/s.", "By Löwdin's projections in the DFT code, Au's d orbitals hold 9.71 electrons, and dxy + dx²−y² − (dxz + dyz)/2 − dz² is +0.18, with z along the axis of Vzz. These counts move charge from anions to cations, so they compare only between sites with like neighbours, and to about 0.03 electron. A positive imbalance makes Vzz more positive, but uneven p orbitals, which aren't counted, often outweigh it.", "The isomer shift is against a source in Pt, from the density at the nucleus by a straight line that is fitted to the measured shifts of 12 sites. It misses those by nearly a fifth of their range, so the shift isn't given as a value.", "The remaining notes are on the crystal's structure and ground state.", "At its size, the gap in r²SCAN is typically 20 to 40% too narrow, by our tests, and can be under half the real one."]}, "run_times": {"this_property": ["r²SCAN single point with electric field gradients (8 atoms, 200 k-points): 19 s on 4 vCPUs (Intel Xeon).", "r²SCAN single point (8 atoms, 200 k-points): 14 s on 4 vCPUs (Intel Xeon).", "Together these used 2.2 vCPU-minutes."]}}